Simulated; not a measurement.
{"formula": "Pb4O(PO4)2", "space_group": "P2_1/c", "property": "refractive index and optical absorption", "method": {"name": "r²SCAN by independent particles, moved to HSE06's gap, without excitons, local fields, phonons or spin–orbit coupling", "program": "dft", "known_error": "In our tests on 54 crystals with direct gaps over 1.2 eV, it missed the refractive index measured below the gap by 3% on average, while Abbe numbers were about a quarter too high, and absorption near the edge was often only half the measured."}, "notes": ["If p, d or f levels of Pb form a band edge, spin–orbit coupling mixes them, which can brighten a weak or forbidden transition, though not one that parity forbids, and can shrink the spread between polarisations.", "The onsets share the error of HSE06's gap. In our tests on 56 compounds of Tl, Pb or Bi, HSE06 without spin–orbit coupling missed the measured gap by 0.5 eV on average, and was usually too wide.", "Coordinates of k are in the reciprocal axes of the conventional cell.", "The remaining notes are on the crystal's structure and ground state.", "The gap in r²SCAN is typically 20 to 30% too narrow, by our tests.", "With spin–orbit coupling a gap in r²SCAN is usually too narrow, so it needn't be nearer the real one than the gap without."], "caution": "Some of these results are doubtful; see the notes after them.", "values": {"refractive_index_at_long_wavelengths": 2.0, "electronic_permittivity": 3.98, "refractive_index_at_589_nm": 2.05, "refractive_index_at_589_nm_by_polarisation": {"at 5° from c": 2.02, "nearly perpendicular to the bc plane": 2.06, "along b": 2.06}, "birefringence_at_long_wavelengths": 0.034, "birefringence_at_589_nm": 0.038, "abbe_number": 26, "onset_of_direct_absorption_at_1_per_μm_eV": 4.64, "onset_above_band_gap_eV": 0.23, "onset_of_direct_absorption_at_10_per_μm_eV": 4.78, "direct_absorption_at_589_nm_per_μm": 0, "efficiency_of_an_ideal_solar_cell_0.5_μm_thick_by_direct_absorption_percent": 0.0}, "structure": {"cell": {"a": 9.498, "b": 7.172, "c": 14.604, "beta": 104.48}, "sites": [["Pb", "4e", 0.0355, 0.1998, 0.3516], ["Pb", "4e", 0.2827, 0.5138, 0.6123], ["Pb", "4e", 0.3144, 0.5027, 0.0849], ["Pb", "4e", 0.3263, 0.7281, 0.3315], ["P", "4e", 0.0324, 0.7065, 0.4028], ["P", "4e", 0.3689, 0.2338, 0.8136], ["O", "4e", 0.0279, 0.005, 0.11], ["O", "4e", 0.0669, 0.7254, 0.8089], ["O", "4e", 0.0801, 0.1684, 0.5702], ["O", "4e", 0.1805, 0.7149, 0.4762], ["O", "4e", 0.2322, 0.7111, 0.1735], ["O", "4e", 0.2544, 0.1016, 0.838], ["O", "4e", 0.2932, 0.0779, 0.2811], ["O", "4e", 0.4277, 0.1438, 0.7336], ["O", "4e", 0.5009, 0.7409, 0.0999]], "relaxed_in": "r²SCAN", "starting_structure": "a measured one from the Crystallography Open Database"}, "ground_state": {"method": "r²SCAN", "program": "dft", "energy_above_hull_meV_per_atom": 0, "magnetic_order": "none"}, "notes_on_the_results": {"notes": ["Every transition is moved up by 0.68 eV, which makes the least direct gap 4.58 eV, as in HSE06. The band gap in HSE06 is 4.41 eV, and without phonons nothing is absorbed between the two.", "The transition across r²SCAN's least direct gap, at the zone-boundary point k = (0.5, 0, 0), is forbidden or nearly so: its Kane energy 2|p|²/m is under 0.01 eV. The first transition at that point whose mean Kane energy is 1 eV or more lies 0.35 eV higher.", "Some polarisation reaches 1 per μm at 4.61 eV, and at 4.70 eV all of them do, a spread of 0.08 eV. The first polarisation lies along b and the last at 33° from c, 90° apart.", "Up to 12 eV, the mean ε₂, smoothed by 0.1 eV, has a peak of 5.6 at 7.3 eV.", "Spin–orbit coupling, which is left out, narrows the least direct gap by 0.24 eV, and may move the onsets by as much.", "The remaining notes are on the crystal's structure and ground state.", "The ground state's band edges weren't searched for again with spin–orbit coupling, so its gap with that may be too wide."]}, "run_times": {"this_property": ["HSE06 single point with band energies (60 atoms, 9 k-points, bands at 8 k-points): 48 s on 32 vCPUs (AMD EPYC).", "r²SCAN single point with independent-particle optics (60 atoms, 18 k-points, 436 bands, k·p interpolation between the k-points): 88 s on 16 vCPUs (AMD EPYC).", "r²SCAN single point with independent-particle optics (60 atoms, 18 k-points, 1 k-point for the optics, 109 empty bands): 45 s on 16 vCPUs (AMD EPYC).", "Together these used 61 vCPU-minutes."]}}